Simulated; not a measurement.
{"formula": "V2GeC", "space_group": "P6_3/mmc", "property": "the optical frequencies, with the atoms that move in each", "method": {"name": "lattice dynamics at Γ, starting from the crystal as relaxed in PBE", "program": "our DFT code", "run_in": "PBE", "as_run": ["Our DFT code calculated the vibrations at Γ by perturbation theory in PBE, for the relaxed crystal."], "in_general": "The harmonic frequencies at the zone centre of the primitive cell are calculated in the ground state's own method and magnetic order, for a metal or an insulator. They leave out the longitudinal shift, anharmonicity and the rest of the zone, so they can't show that a crystal is stable. Against 15 or more crystals' measurements, r²SCAN's and HSE06's highest frequency was typically 2 or 3% off, more if soft. Our DFT code gives the force constants, or VASP the forces on displaced atoms, from which our own scripts take them. The scripts impose the crystal's symmetry and the acoustic sum rule, and find the modes."}, "notes": ["Our DFT code calculated the vibrations at Γ by perturbation theory in PBE, for the relaxed crystal."], "values": {"lowest_optical_vibration_at_Γ_in_cm⁻¹": 112, "highest_vibration_at_Γ_without_the_longitudinal_shift_in_cm⁻¹": 673}, "structure": {"cell": {"a": 3.003, "c": 12.213}, "sites": [["V", "4f", "1/3", "2/3", 0.5876], ["Ge", "2c", "1/3", "2/3", 0.25], ["C", "2a", 0, 0, 0]], "relaxed_in": "PBE", "starting_structure": "a calculated one from the Materials Project"}, "notes_on_the_results": {"notes": ["Optical vibrations at Γ in cm⁻¹, each with the element that has the largest share of its kinetic energy: 112 (×2, 97% Ge), 114 (×2, 90% V), 150 (×2, 61% Ge), 156 (91% V), 190 (89% Ge), 256 (×2, 97% V), 259 (×2, 100% V), 275 (61% Ge), 313 (100% V), 347 (89% V), 624 (91% C), 625 (90% C), 670 (×2, 90% C), 673 (×2, 90% C).", "Each element's frequency in cm⁻¹, if one of its atoms moved in every primitive cell, all in step, with the other atoms held, as a root mean square over sites and directions: V 260, Ge 156 and C 625. That leaves out the forces between an atom and its own copies, the nearest 3.0 Å away, so an atom that moved alone could be far faster. The root mean square of all the frequencies at Γ, with the three acoustic ones as zero, is 371 cm⁻¹."]}, "run_times": {"this_calculation": ["Our DFT code, PBE DFPT Γ-point phonons with their ground state (8 atoms, 1,024 k-points): 39 s on 16 vCPUs (AMD EPYC)."]}}